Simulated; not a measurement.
{"formula": "Ba2Fe2Ti4O13", "space_group": "C2/m", "property": "electric field gradients and quadrupole couplings", "method": {"name": "r²SCAN+U (U = 2.5 eV on Fe and 1.4 eV on Ti)", "program": "dft", "known_error": "In our tests on 74 crystals, none a known magnet or with a U, 83 quadrupole couplings lay typically 10% from the measured ones, but small ones can be far off, and in four salts with nearly degenerate d orbitals Fe's Mössbauer splittings were mostly 1.6 to 3 times too large."}, "notes": ["The gradients are for atoms at rest. Vzz is the tensor's principal value of largest size. A coupling is the size of eQVzz/h, for the isotope's tabulated quadrupole moment Q (Stone, IAEA, INDC(NDS)-0833, 2021). A site's number counts its element's sites in the structure's order.", "The gradients are those of the magnetic state, whose order, uneven filling of the orbitals or slight distortion can give a site a gradient or an asymmetry that the structure's symmetry forbids. Where it makes a site's atoms differ, the largest is given. An NQR line leaves out the hyperfine field of that order, which would split it.", "The remaining notes are on the crystal's structure and ground state.", "In our tests on oxides, the gap in r²SCAN with a U missed measured ones by 0.5 eV on average, and was about as often too wide as too narrow.", "r²SCAN+U can choose the wrong magnetic order, or give one to a crystal that really has none."], "structure": {"cell": {"a": 15.257, "b": 3.893, "c": 9.161, "beta": 98.69}, "sites": [["Ba", "4i", 0.4499, 0, 0.2314], ["Fe", "4i", 0.2408, 0, 0.7673], ["Ti", "4i", 0.1212, 0, 0.0898], ["Ti", "4i", 0.168, 0, 0.4378], ["O", "2a", 0, 0, 0], ["O", "4i", 0.0708, 0, 0.299], ["O", "4i", 0.1286, 0, 0.6148], ["O", "4i", 0.1642, 0, 0.9151], ["O", "4i", 0.2354, 0, 0.2404], ["O", "4i", 0.2992, 0, 0.569], ["O", "4i", 0.3683, 0, 0.8874]], "relaxed_in": "r²SCAN+U (U = 2.5 eV on Fe and 1.4 eV on Ti)", "starting_structure": "a calculated one from the Alexandria database"}, "values": {"sites": {"Ba": {"Vzz_1e21_V_per_m2": 12.2, "asymmetry": 0.6, "isotope": "137Ba", "quadrupole_coupling_size_MHz": 69.5, "highest_NQR_line_MHz": 36.8}, "Fe": {"Vzz_1e21_V_per_m2": 2.78, "asymmetry": 0.01}, "Ti1": {"Vzz_1e21_V_per_m2": 1.06, "asymmetry": 0.59, "Vzz_axis": "at 71° to its shortest bond (to O)", "isotope": "49Ti", "quadrupole_coupling_size_MHz": 6.35, "highest_NQR_line_MHz": 1.31}, "Ti2": {"Vzz_1e21_V_per_m2": -5.17, "asymmetry": 0.14, "Vzz_axis": "at 30° to its shortest bond (to O)", "isotope": "49Ti", "quadrupole_coupling_size_MHz": 30.9, "highest_NQR_line_MHz": 6.6}, "O1": {"Vzz_1e21_V_per_m2": -2.33, "asymmetry": 0.7, "isotope": "17O", "quadrupole_coupling_size_MHz": 1.44, "highest_NQR_line_MHz": 0.4}, "O2": {"Vzz_1e21_V_per_m2": 1.06, "asymmetry": 0.41, "isotope": "17O", "quadrupole_coupling_size_MHz": 0.658, "highest_NQR_line_MHz": 0.191}, "O3": {"Vzz_1e21_V_per_m2": 2.05, "asymmetry": 0.49, "isotope": "17O", "quadrupole_coupling_size_MHz": 1.27, "highest_NQR_line_MHz": 0.365}, "O4": {"Vzz_1e21_V_per_m2": 3.16, "asymmetry": 0.28, "isotope": "17O", "quadrupole_coupling_size_MHz": 1.95, "highest_NQR_line_MHz": 0.577}, "O5": {"Vzz_1e21_V_per_m2": 3.46, "asymmetry": 0.26, "isotope": "17O", "quadrupole_coupling_size_MHz": 2.14, "highest_NQR_line_MHz": 0.634}, "O6": {"Vzz_1e21_V_per_m2": 2.32, "asymmetry": 0.62, "isotope": "17O", "quadrupole_coupling_size_MHz": 1.44, "highest_NQR_line_MHz": 0.406}, "O7": {"Vzz_1e21_V_per_m2": -3.99, "asymmetry": 0.15, "isotope": "17O", "quadrupole_coupling_size_MHz": 2.47, "highest_NQR_line_MHz": 0.738}}}, "ground_state": {"method": "r²SCAN+U", "program": "dft", "energy_above_hull_meV_per_atom": 7, "magnetic_order": "antiferromagnetic"}, "run_times": {"this_property": ["r²SCAN+U single point with electric field gradients (42 atoms, 72 k-points, spin-polarised): 66 s on 16 vCPUs (AMD EPYC)."]}}